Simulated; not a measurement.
{"formula": "CaB2C2", "space_group": "I4/mcm", "property": "point defect", "of": {"defect": "P on C's site"}, "method": {"name": "r²SCAN supercell at one k-point, searched from several starting structures in PBEsol, corrected for its size, and set against HSE06's band edges", "program": "VASP 6.6.1, with our DFT code for the band edges and the permittivity, and pydefect 0.10.1 for the correction", "known_error": "Twenty donors' levels were 0.15 eV from measured ones on average, but the seven deeper than 0.1 eV were 0.4 off and the worst 1.4; formation energies were 0.5 eV off for Schottky and Frenkel pairs, nearly all in halides, and a like calculation of neutral oxygen vacancies was 0.8 eV off."}, "notes": ["Charges from +1 to −1 were calculated, in a supercell of 80 atoms whose images lie 10.6 Å apart. There, at one mean-value k-point, away from Γ, VASP relaxed eight defect structures with PBEsol, and then, with r²SCAN, the best at each charge that the defect held. A relaxation stops, often at its first step in the second functional, once it is predicted to gain under 4 meV more in the first or 8 meV in the second, and that gain is counted. One that runs out of steps may have up to 50 meV left. The size correction (after Kumagai and Oba) uses a static permittivity of 16 to 20 by axis.", "Only the nearest neighbours are listed, so longer bonds may be left out."], "caution": "Some of these results are doubtful; see the notes after them.", "structure": {"cell": {"a": 5.346, "c": 7.391}, "sites": [["Ca", "4a", 0, 0, 0.25], ["B", "8h", 0.1385, 0.6385, 0], ["C", "8h", 0.3404, 0.8404, 0]], "relaxed_in": "r²SCAN", "starting_structure": "a calculated one from the Materials Project"}, "values": {"host_band_gap_eV": 1.0, "stable_charges": [1, 0], "transition_levels": [{"charges": "+1/0", "above_valence_band_eV": 0.97, "below_conduction_band_eV": 0.03, "kind": "shallow donor"}], "formation_energy_with_fermi_level_at_valence_band_top_eV": {"+1": 1.61, "0": 2.58}, "formation_energy_with_fermi_level_in_mid_gap_eV": 2.1, "growth_for_these_energies": {"favours_the_defect": "most", "chemical_potentials_from_elements_at_0_K_eV": {"P": -1.23, "C": -0.05}, "in_equilibrium_with": ["solid CaB₆ from the Materials Project", "solid CaB₂C₄ from our own calculations", "solid Ca₄P₃ (structure by analogy)"]}}, "ground_state": {"method": "r²SCAN", "program": "our DFT code", "energy_above_hull_meV_per_atom": 0, "magnetic_order": "none"}, "notes_on_the_results": {"notes": ["Aligned by the mean electrostatic potential, HSE06's valence-band top lies 0.26 eV below r²SCAN's, and its conduction-band bottom 0.05 eV above r²SCAN's, whose gap is 0.68 eV with the supercell's settings. Unless it is said below, a deep level stays put while those edges move, so its depth changes by that edge's shift.", "The level (+1/0) is shallow: no deeper state of its electron was found by a search that began in PBEsol, and a hydrogen-like model with a calculated band mass of 0.64 free-electron masses binds it by roughly 0.025 eV.", "At a charge of +1, it has 3 B at 1.80 to 1.86 Å, where C had 3 B at 1.53 to 1.60 Å.", "At a charge of −1 the extra electrons spread widely from each of the search's usual starting structures that settled in PBEsol, whose conduction band lies too low. So four distorted starting structures were relaxed again at a k-point where that band lies 0.34 eV higher. None gave a settled structure with those electrons localised in the gap. A DX centre isn't ruled out.", "The remaining notes are on the crystal's structure and ground state.", "At its size, the gap in r²SCAN is typically 20 to 40% too narrow, by our tests, and can be under half the real one."]}, "run_times": {"this_property": ["Our DFT code, r²SCAN single point (10 atoms, 5×5×5 k-mesh): 6 s on 4 vCPUs (AMD EPYC).", "Our DFT code, HSE06 single point with band energies (10 atoms, 5×5×5 k-mesh, bands at 6 k-points): 40 s on 16 vCPUs (AMD EPYC).", "Our DFT code, r²SCAN single point with band energies (10 atoms, 6×6×6 k-mesh, bands at 4 k-points): 8 s on 4 vCPUs (AMD EPYC).", "Our DFT code, r²SCAN DFPT Γ-point phonons, permittivity and Born charges with their ground state (10 atoms, 192 k-points, 9×9×9 k-mesh for the density and further k-points of its own for the field's response): 22 s on 16 vCPUs (AMD EPYC).", "pydefect, finite-size charge corrections, 7 runs: 2 to 3 s each on 4 vCPUs (AMD EPYC), summing to 15 s.", "Its runs, timed or not, include those on the perfect crystal, and any on an element, but not those behind its hull of competing phases."]}}